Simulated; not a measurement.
{"formula": "TaNbSe", "space_group": "P4/nmm", "property": "one free layer's structure and bands, and the energy to peel it off the crystal", "method": {"name": "r²SCAN+rVV10", "program": "dft", "known_error": "In our tests its exfoliation energies lay within the wide scatter of measurements for three crystals and 35% under the one measurement for a fourth, and of gapless layers only graphene has been compared, whose work function it put 0.3 eV too low."}, "notes": ["The layer's values leave out spin–orbit coupling.", "The shortest contact between the crystal's layers is Se–Se.", "The layer was relaxed with about 14 Å of vacuum between its images, keeping its symmetry, and wasn't tested for distortions or unstable vibrations. Its cell is converged to about 0.3% by its stress, with any steps made between relaxations in fixed cells.", "The space group and the ground state are the bulk crystal's, as are the sizes of the errors in the later notes, though their warnings about the method hold for the layer too."], "values": {"exfoliation_energy_meV_per_Å2": 35.2, "exfoliation_energy_meV_per_atom": 67, "layer_band_gap_eV": 0.0, "layer_states_at_fermi_level_per_eV_per_atom": 0.68, "layer_work_function_eV": 3.93, "layer_magnetic_order": "none", "layer_thickness_between_outermost_nuclei_Å": 7.21, "layer_strain_when_freed_percent": -0.2, "layer_spacing_in_the_crystal_Å": 9.9, "shortest_contact_between_layers_Å": 3.61}, "structure": {"free_layer": {"layer_group_in_its_standard_setting": "p4/nmm", "cell": {"a": 3.372, "b": 3.372, "gamma": 90.0}, "columns": ["element", "x", "y", "height_Å"], "atoms": [["Ta", 0.5, 0.5, -0.768], ["Ta", 0.0, 0.0, 0.768], ["Nb", 0.0, 0.0, -2.414], ["Nb", 0.5, 0.5, 2.414], ["Se", 0.5, 0.5, -3.607], ["Se", 0.0, 0.0, 3.607]], "relaxed_in": "r²SCAN+rVV10"}, "bulk_crystal": {"origin_choice": 2, "cell": {"a": 3.377, "c": 9.897}, "sites": [["Ta", "2c", 0.25, 0.25, 0.0775], ["Nb", "2c", 0.25, 0.25, 0.7547], ["Se", "2c", 0.25, 0.25, 0.3629]], "relaxed_in": "r²SCAN+rVV10", "starting_structure": "a calculated one from the Open Quantum Materials Database"}}, "ground_state": {"method": "r²SCAN+rVV10", "program": "dft", "energy_above_hull_meV_per_atom": 0, "magnetic_order": "none"}, "run_times": {"this_property": ["r²SCAN+rVV10 single point, 5 runs (6 atoms): from 8 s (289 k-points, cell with vacuum) to 36 s (256 k-points, spin-polarised, cell with vacuum) on 4 vCPUs (AMD EPYC), summing to 99 s.", "r²SCAN+rVV10 single point (6 atoms, 1,792 k-points): 16 s on 16 vCPUs (AMD EPYC).", "r²SCAN+rVV10 relaxation in a fixed cell, 3 runs (6 atoms, 256 k-points, cell with vacuum, 4 steps): 9 to 10 s each on 16 vCPUs (AMD EPYC), summing to 28 s.", "r²SCAN+rVV10 single point with band energies (6 atoms, 289 k-points, bands at 120 k-points, cell with vacuum): 8 s on 16 vCPUs (AMD EPYC).", "Together these used 20 vCPU-minutes."]}}